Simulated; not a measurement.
{"property": "XPS core-level shifts at a defect", "host": "zinc-blende ZnS", "formula": "ZnS", "space_group": "F-43m", "defect": "Ag on a site of Zn next to an interstitial H", "symbol": "Ag_Zn–H_i(0)", "charge": 0, "series": ["Core-level shifts of Ag in zinc-blende ZnS", "Core-level shifts of the host's atoms around a guest on a site of Zn next to an interstitial H in zinc-blende ZnS"], "method": "Every value is calculated by DFT, and not measured, in the plane-wave PAW program VASP 6.6.1. The cell has 216 sites, on a lattice from r²SCAN in our DFT code, with one mean-value k-point, a cutoff of 320 eV, a finer grid for the density than usual and the PAW files Ag, H, S_GW and Zn. The start is the lowest state of this charge in an earlier search of many sites, shapes and spins, in r²SCAN and HSE06. Its relaxation is in the meta-GGA r²SCAN, as a closed shell. That state's bonds, charges and core levels are used to choose at most three atoms, within 5.5 Å of the defect. On that structure, r²SCAN, the screened hybrid HSE06 and the GGA PBEsol give each one's binding energy as the difference of two total energies (ΔSCF), without and with a whole core hole. Its electron leaves the cell, the valence electrons relax, and the atoms and the other core electrons are held. The hole has no spin, and there is no spin–orbit coupling. Such an energy holds a constant of the PAW file, so only its shift is given, from a reference in the same supercell. Our own code aligns each cell with the perfect one by its far atoms' core levels, and takes out the potential of a charged defect's images, as Kumagai and Oba's point charges (Phys. Rev. B 89, 195205) in the crystal's calculated static permittivity. Bader charges are from critic2, with the smooth valence density summed in the whole density's basins, so they can differ from all-electron ones. The warm-ups start from neutral atoms' density, which in a charged cell draws a harmless warning from VASP's mixer (BRMIX).", "definitions": "A positive shift is to a higher binding energy. It's that between two peaks of one sample, with one Fermi level, in the limit of few defects. A defect that moves the Fermi level also moves all the peaks together, which isn't counted. A charged defect's own potential is counted, with no screening by free carriers or by a nearby defect of the other sign. The initial-state part is from the Kohn–Sham core level in the ground state, and the screening part is the rest, which is negative where the electrons screen the hole better than at the reference. The final state is the one that an SCF with a closed shell reached, and there are no satellites, widths or intensities. Few atoms lie beside a dilute defect, so a shift doesn't show that its peak could be seen. A small v is a vacancy.", "lab_check": "This method missed its lab check, whose mark was a mean miss of 25%. On 36 shifts of a host's atom with one or two known bonds changed, r²SCAN's mean miss was 0.63 eV, or 56% of the measured shifts' mean size (59% in HSE06 and 52% in PBEsol). Of the 34 that were measured at 0.3 eV or more, it gave 33 the right sign and 1 almost no shift, but it gave the smaller shift of Si–H in silicon the wrong sign. All are lines of O, C, Si, Ge or As, so no metal's line was checked, and none was measured at a lone defect in a bulk crystal. They are of the same bond at a surface, at an interface or in a film, where its strain, screening and charge differ. Our shift was too large in 13 of the 14 where our defect was charged (mostly O–H), and too small in 15 of the 22 where it was neutral. On 6 shifts between two forms of a guest, mostly in heavily doped or implanted samples, r²SCAN's mean miss was 2.55 eV (89%), with every sign right. Most of that miss is from two shifts in SiO₂ between forms of opposite charge, which it made about 2.5 times too large.", "known_error": "In our tests in r²SCAN, a cell about twice as large moved 35 shifts at 16 charged defects by a mean 0.02 eV (1.5% of their mean size) and at most 0.08, and 12 shifts at 6 neutral ones by a mean 0.04 eV (6%) and at most 0.15, at a deep defect in silicon. A cutoff of 600 eV with harder PAW files for the light elements moved 20 shifts by a mean 0.01 eV (0.7%). Like atoms' core levels in the perfect cells differ by up to 0.04 eV, and mostly by under 0.01, so a shift of under 0.1 eV means little. Searching 61 defects again, with three times the random moves, found a lower state at 7 of their 183 stable charges (4%).", "notes": ["H has no core level.", "In our tests on a few gas molecules, the frozen core of this PAW file for S made S 2p shifts about 6% larger than all-electron ΔSCF's in PySCF."], "lines": [{"line": "Ag 3d", "atom": "Ag1", "which": "the defect's own Ag", "neighbours_in_r²SCAN": "1 H at 2.01 Å and 3 S at 2.42 Å", "Bader_charge_in_r²SCAN_e": 0.34, "against": "the line of Ag_Zn(-1) in the same crystal", "shift_eV": {"r²SCAN": 1.28, "HSE06": 1.28, "PBEsol": 1.2}, "agreement_between_methods": "The three methods agree on the sign. They span 0.08 eV, or 6% of their mean size.", "parts_in_r²SCAN_eV": {"initial_state": 1.34, "screening": -0.06}, "alignment_and_images_included_in_r²SCAN_eV": 0.29, "reference_sites_in_r²SCAN": [{"neighbours": "4 S at 2.49 Å", "Bader_charge_e": 0.37}]}, {"line": "S 2p", "atom": "S3", "which": "an S that is bonded to H, and is on or near a site of its own, 1.4 Å from the nearest part of the defect", "neighbours_in_r²SCAN": "1 H at 1.37 Å and 3 Zn at 2.39 Å", "Bader_charge_in_r²SCAN_e": -0.52, "against": "the line of S in the perfect crystal", "shift_eV": {"r²SCAN": 1.0, "HSE06": 1.09, "PBEsol": 0.85}, "agreement_between_methods": "The three methods agree on the sign. They span 0.24 eV, or 24% of their mean size.", "parts_in_r²SCAN_eV": {"initial_state": 0.86, "screening": 0.14}, "alignment_and_images_included_in_r²SCAN_eV": 0.03, "reference_sites_in_r²SCAN": [{"neighbours": "4 Zn at 2.33 Å", "Bader_charge_e": -0.94}]}, {"line": "S 2p", "atom": "S6", "which": "of the S at and around the defect, the one with the largest negative initial-state shift, which is on or near a site of its own, 2.4 Å from the nearest part of the defect", "neighbours_in_r²SCAN": "3 Zn at 2.29 to 2.31 Å and 1 Ag at 2.42 Å", "Bader_charge_in_r²SCAN_e": -0.9, "against": "the line of S in the perfect crystal", "shift_eV": {"r²SCAN": -0.33, "HSE06": -0.34, "PBEsol": -0.29}, "agreement_between_methods": "The three methods agree on the sign. They span 0.05 eV, or 16% of their mean size.", "parts_in_r²SCAN_eV": {"initial_state": -0.3, "screening": -0.03}, "alignment_and_images_included_in_r²SCAN_eV": 0.03, "reference_sites_in_r²SCAN": [{"neighbours": "4 Zn at 2.33 Å", "Bader_charge_e": -0.94}]}], "structure_in_r²SCAN": {"shape": "One Ag lies 0.73 Å from a 4-fold site of Zn, with 1 H at 2.01 Å and 3 S at 2.42 Å. One H lies between the sites, with 1 S at 1.37 Å. Those two atoms are 2.01 Å apart.", "largest_force_eV_per_Å": 0.01, "triplet_above_the_closed_shell_at_this_structure_and_k_point_eV": 3.08, "nearest_and_most_shifted_atoms": {"columns": "atom, x, y and z (Å from the defect's middle), Bader charge (e), and initial-state shift (eV; Ag 3d, S 2p and Zn 2p) from its own site in the perfect crystal, or for one of the defect's own atoms from its reference", "rows": ["Ag1 -0.581 -0.578 -0.582 +0.34 +1.34", "H2 0.581 0.578 0.582 +0.03 –", "S3 1.374 1.375 1.372 -0.52 +0.86", "S4 -1.623 -1.622 1.333 -0.90 -0.29", "S5 1.335 -1.622 -1.625 -0.90 -0.30", "S6 -1.624 1.337 -1.627 -0.90 -0.30", "Zn7 2.626 -0.234 2.625 +0.94 +0.21", "Zn8 -0.237 2.627 2.624 +0.94 +0.21", "Zn9 2.625 2.627 -0.239 +0.94 +0.21", "Zn10 -2.890 -2.889 -0.130 +0.94 -0.09", "Zn11 -0.128 -2.889 -2.892 +0.94 -0.09", "Zn12 -2.892 -0.127 -2.893 +0.94 -0.09", "S13 -4.194 -1.507 -1.511 -0.94 -0.03", "S14 -1.508 -1.507 -4.197 -0.94 -0.03", "S15 -1.508 -4.193 -1.510 -0.94 -0.03", "Zn16 -2.899 2.565 -0.171 +0.94 -0.08"]}, "references": {"Ag_Zn(-1)": "One Ag lies on a 4-fold site of Zn, with 4 S at 2.49 Å."}, "primitive_cell_Å": ["2.6951 -2.6951 0.0000", "-2.6951 0.0000 -2.6951", "2.6951 2.6951 0.0000"], "supercell_matrix": [[-3, 0, 3], [-3, 0, -3], [-3, -6, -3]], "nearest_image_Å": 16.2}, "run_times": ["r²SCAN relaxation in VASP, with core levels and a triplet's single point, 2 runs (216 to 217 atoms): 1,260 to 1,895 s each on 16 vCPUs (Intel Xeon).", "r²SCAN relaxation of the perfect cell in VASP, with core levels (216 atoms): 794 s on 16 vCPUs (Intel Xeon).", "r²SCAN single point in VASP, and its Bader charges in critic2, 3 runs (216 to 217 atoms): 1,121 to 1,267 s each on 16 vCPUs (AMD EPYC, Intel Xeon).", "r²SCAN single points without a core hole and with each, in VASP, from a semilocal warm-up, 3 runs (216 to 217 atoms): 1,325 to 5,917 s each on 16 vCPUs (AMD EPYC).", "HSE06 single point without a core hole, in VASP, from a semilocal warm-up, 3 runs (216 to 217 atoms): 3,442 to 4,058 s each on 16 vCPUs (AMD EPYC).", "HSE06 single point with a core hole, in VASP, from a semilocal warm-up, 5 runs (216 to 217 atoms): 3,696 to 5,640 s each on 16 vCPUs (AMD EPYC, Intel Xeon).", "PBEsol single points without a core hole and with each, in VASP, from a semilocal warm-up, 3 runs (216 to 217 atoms): 1,078 to 2,529 s each on 16 vCPUs (AMD EPYC, Intel Xeon).", "PBEsol single point without a core hole, in VASP, from a semilocal warm-up (216 atoms): 475 s on 16 vCPUs (AMD EPYC)."]}